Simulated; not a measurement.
{"material": "Ba₀.₅Sr₀.₅Zr₀.₂₅Hf₀.₇₅O₃/BiScO₃ on BiScO₃(001)", "family": "junctions of perovskite oxides", "design": {"substrate": "BiScO3", "face": "001", "first": "Ba0.5Sr0.5Zr0.25Hf0.75O3", "second": "BiScO3"}, "junction": "Ba₀.₅Sr₀.₅Zr₀.₂₅Hf₀.₇₅O₃/BiScO₃ on BiScO₃(001)", "structure": "perovskite", "substrate": "BiScO₃", "face": "(001)", "method": {"program": "dft", "version": "0.2.0 for most permittivities and relaxations of superlattices", "settings": "PAW at 520 eV. Each layer is relaxed in r²SCAN as a strained bulk crystal. Its band edges are those of a dielectric-dependent hybrid, which is PBE0 with its share of exact exchange set once to the inverse of the layer's electronic permittivity in r²SCAN. r²SCAN adds the shifts from a finer k-mesh and from spin–orbit coupling. The potentials at the atoms of an r²SCAN superlattice line up the two layers, whose middles are held while the interfaces relax, and the barriers are the mean of its two interfaces'."}, "check_against_measurements": {"summary": "The barrier for holes was compared with five measured junctions (Schafranek et al., 2011; Treske et al., 2015; Baniecki et al., 2017; Kim et al., 2019; Hoffmann et al., 2026), which are too few for a verdict. Two of the five are photoemission values that their authors think 0.3 and 0.4 eV too small, and two more junctions were left out since laboratories disagree. Its mean error was 0.58 eV in a value, more than the measured values' mean size of 0.34 eV, and 0.43 eV in a change between two junctions, which beats predicting no change (0.73 eV) only through one of the five. Two barriers calculated as 1.1 eV were measured as 0.16 and 0.30 eV, and one calculated as −0.54 eV as 0.15 eV. HSE06, which hadn't been chosen beforehand, did better on the same five, with 0.37 eV in a value and 0.16 eV in a change. The barrier for electrons did worse than predicting no change, with a mean error of 1.2 eV on six junctions, whose values were derived from valence offsets and gaps, or from tunnelling fits that their authors call underestimates (Kim et al., 2017 and 2019; Cho et al., 2021). Alloys and the gaps are unchecked.", "properties": {"barrier for holes": {"bar": "missed, with too few cases, an error in a change of 0.43 eV, against a bar of 0.35 and 0.73 for predicting no change, and an error in a value of 0.58 eV, against a bar of 0.17", "least_change_taken_as_resolved": "0.75 eV"}}, "failed": {"barrier for electrons": "an error in a change of 0.83 eV, against a bar of 0.13 and 0.27 for predicting no change"}}, "warnings": "An alloy is one small ordered cell, the interfaces are undoped, and the atoms don't vibrate. Whether a layer could be grown, or would relax its strain, separate or take another structure, is untested. Each bulk layer keeps a centre of inversion, so a ferroelectric is calculated unpolarised. The superlattice's free planes can polarise. In five junctions with a titanate, barring their moves in the plane changed the r²SCAN line-up by up to 0.05 eV. Relaxed in the DFT code's r²SCAN, eleven alloys' lattice constants lay from 0.1% below to 0.8% above the interpolated ones, so an alloy's strains can be out by that much. Two B cations in equal amounts are in rock-salt order, whose gap may be far from a random alloy's. The layers share an AO plane at one interface and a BO₂ plane at the other, and the barriers are the mean of the two. Those planes leave no charge even where the cations' valences differ, so any electron gas is left out.", "definitions": "The barrier for electrons is the second layer's conduction edge less the first's, and that for holes is the first's valence edge less the second's. Of the four methods, the last is the result, and the only one that the check against measurements speaks of. The substrate only sets the lattice in the plane. Strain is positive under tension, against a lattice that in an alloy is interpolated linearly between calculated ones.", "barriers_from_the_first_layer_into_the_second_eV": {"r²SCAN": {"electrons": -0.293, "holes": -0.836}, "HSE06": {"electrons": -0.389, "holes": -1.13}, "dielectric-dependent hybrid": {"electrons": -0.6, "holes": -1.427}, "that hybrid with spin–orbit coupling": {"electrons": -1.068, "holes": -1.341}}, "calculated_alignment": "straddling (type I)", "layers": [{"material": "Ba₀.₅Sr₀.₅Zr₀.₂₅Hf₀.₇₅O₃", "is_an_ordered_model_of_an_alloy": true, "strains_along_the_cell_vectors_in_the_plane_percent": [-2.67, -2.67], "principal_strains_in_the_plane_percent": [-2.67, -2.67], "strain_along_the_growth_percent": 2.31, "mean_bonds_A": {"Zr–O": 2.083, "Hf–O": 2.07}, "mean_B_O_B_angles_degrees": {"in the plane": 158.2, "across the plane": 180.0}, "electronic_permittivity_r2scan": 4.28, "share_of_exact_exchange": 0.234, "orbitals_of_the_edges_r2scan": {"valence": {"O 2p": 0.976, "Ba 5p": 0.011}, "conduction": {"O 2p": 0.028, "Zr 4d": 0.349, "Hf 5d": 0.623}}, "gap_eV": {"r²SCAN": 4.375, "HSE06": 5.399, "dielectric-dependent hybrid": 6.01, "that hybrid with spin–orbit coupling": 5.897}, "structure_before_relaxing_A": {"symbols": ["O", "O", "O", "O", "O", "O", "O", "O", "O", "O", "O", "O", "Zr", "Hf", "Hf", "Hf", "Ba", "Sr", "Ba", "Sr"], "cell": [[5.697, 0.0, 0.0], [0.0, 5.697, 0.0], [0.0, 0.0, 8.412253]], "positions": [[1.281825, 1.566675, -0.210316], [4.130325, 1.281825, 0.210316], [1.566675, 4.415175, -0.210316], [4.415175, 4.130325, 0.210316], [0.284837, 0.0, 2.103063], [2.563663, 2.8485, 2.103063], [1.566675, 1.281825, 4.416443], [4.415175, 1.566675, 3.99581], [1.281825, 4.130325, 4.416443], [4.130325, 4.415175, 3.99581], [-0.284837, 0.0, 6.30919], [3.133337, 2.8485, 6.30919], [0.0, 0.0, 0.0], [2.8485, 2.8485, 0.0], [0.0, 0.0, 4.206127], [2.8485, 2.8485, 4.206127], [2.8485, 0.0, 2.103063], [0.0, 2.8485, 2.103063], [2.8485, 0.0, 6.30919], [0.0, 2.8485, 6.30919]]}, "structure_after_relaxing_A": {"symbols": ["O", "O", "O", "O", "O", "O", "O", "O", "O", "O", "O", "O", "Zr", "Hf", "Hf", "Hf", "Ba", "Sr", "Ba", "Sr"], "cell": [[5.697, 0.0, 0.0], [0.0, 5.697, 0.0], [7.2e-05, -1e-05, 8.468511]], "positions": [[1.124913, 1.733886, 8.468145], [4.001742, 1.162825, 2.5e-05], [1.69533, 4.534165, 8.468486], [4.572159, 3.963104, 0.000367], [0.000232, 0.000313, 2.127531], [2.848224, 2.848337, 2.117465], [1.669082, 1.180359, 4.234519], [4.555676, 1.708059, 4.234242], [1.141395, 3.988931, 4.234269], [4.027989, 4.516631, 4.233992], [5.69684, -0.000323, 6.34098], [2.848847, 2.848653, 6.351046], [0.0, 0.0, -0.0], [2.8485, 2.8485, -0.0], [3.6e-05, -5e-06, 4.234256], [2.848536, 2.848495, 4.234256], [2.848532, -2.2e-05, 2.124087], [0.000171, 2.848396, 2.124324], [2.84854, 1.2e-05, 6.344424], [-9.9e-05, 2.848594, 6.344187]]}}, {"material": "BiScO₃", "is_an_ordered_model_of_an_alloy": false, "strains_along_the_cell_vectors_in_the_plane_percent": [0.0, 0.0], "principal_strains_in_the_plane_percent": [0.0, 0.0], "strain_along_the_growth_percent": -0.16, "mean_bonds_A": {"Sc–O": 2.121}, "mean_B_O_B_angles_degrees": {"in the plane": 143.6, "across the plane": 142.8}, "electronic_permittivity_r2scan": 6.05, "share_of_exact_exchange": 0.165, "orbitals_of_the_edges_r2scan": {"valence": {"O 2p": 0.789, "Sc 4s": 0.006, "Sc 3d": 0.02, "Bi 6s": 0.156, "Bi 6p": 0.023}, "conduction": {"O 2s": 0.134, "O 2p": 0.118, "Sc 3s": 0.005, "Sc 4s": 0.014, "Sc 3d": 0.204, "Bi 6p": 0.523}}, "gap_eV": {"r²SCAN": 3.247, "HSE06": 3.88, "dielectric-dependent hybrid": 3.983, "that hybrid with spin–orbit coupling": 3.488}, "structure_before_relaxing_A": {"symbols": ["O", "O", "O", "O", "O", "O", "O", "O", "O", "O", "O", "O", "Sc", "Sc", "Sc", "Sc", "Bi", "Bi", "Bi", "Bi"], "cell": [[5.697, 0.0, 0.0], [0.0, 5.697, 0.0], [0.0, 0.0, 8.057]], "positions": [[1.281825, 1.566675, -0.201419], [4.130325, 1.281825, 0.201419], [1.566675, 4.415175, -0.201419], [4.415175, 4.130325, 0.201419], [0.284858, 0.0, 2.01425], [2.563642, 2.8485, 2.01425], [1.281825, 1.566675, 4.229919], [4.130325, 1.281825, 3.827081], [1.566675, 4.415175, 4.229919], [4.415175, 4.130325, 3.827081], [-0.284858, 0.0, 6.04275], [3.133358, 2.8485, 6.04275], [0.0, 0.0, 0.0], [2.8485, 2.8485, 0.0], [0.0, 0.0, 4.0285], [2.8485, 2.8485, 4.0285], [2.8485, 0.0, 2.01425], [0.0, 2.8485, 2.01425], [2.8485, 0.0, 6.04275], [0.0, 2.8485, 6.04275]]}, "structure_after_relaxing_A": {"symbols": ["O", "O", "O", "O", "O", "O", "O", "O", "O", "O", "O", "O", "Sc", "Sc", "Sc", "Sc", "Bi", "Bi", "Bi", "Bi"], "cell": [[5.697, 0.0, 0.0], [0.0, 5.697, 0.0], [0.0, 0.0, 8.04404]], "positions": [[1.068985, 1.7568, 7.595729], [3.917485, 1.0917, 0.448311], [1.779515, 4.6053, 7.595729], [4.628015, 3.9402, 0.448311], [0.65418, 0.176827, 2.01101], [2.19432, 3.025327, 2.01101], [1.068985, 1.7568, 4.470331], [3.917485, 1.0917, 3.573709], [1.779515, 4.6053, 4.470331], [4.628015, 3.9402, 3.573709], [5.04282, -0.176827, 6.03303], [3.50268, 2.671673, 6.03303], [0.0, -0.0, -0.0], [2.8485, 2.8485, -0.0], [0.0, -0.0, 4.02202], [2.8485, 2.8485, 4.02202], [2.891847, -0.20082, 2.01101], [-0.043347, 2.64768, 2.01101], [2.805153, 0.20082, 6.03303], [0.043347, 3.04932, 6.03303]]}}], "superlattice": {"thicknesses_A": {"Ba₀.₅Sr₀.₅Zr₀.₂₅Hf₀.₇₅O₃": 23.3, "BiScO₃": 26.1}, "atoms_held": [1, 3, 6, 8, 11, 14, 17, 20, 23, 26, 29, 31, 34, 36, 39, 42, 45, 48, 51, 53, 56, 59, 63, 66, 70, 73, 76, 79, 82, 85, 89, 92, 95, 98, 102, 105, 108, 111, 115, 118], "structure_before_relaxing_A": {"symbols": ["O", "O", "O", "O", "O", "O", "O", "O", "O", "O", "O", "O", "O", "O", "O", "O", "O", "O", "O", "O", "O", "O", "O", "O", "O", "O", "O", "O", "O", "O", "O", "O", "O", "Zr", "Zr", "Zr", "Hf", "Hf", "Hf", "Hf", "Hf", "Hf", "Hf", "Hf", "Ba", "Ba", "Ba", "Sr", "Sr", "Sr", "Ba", "Ba", "Sr", "Sr", "Sr", "O", "O", "O", "O", "O", "O", "O", "O", "O", "O", "O", "O", "O", "O", "O", "O", "O", "O", "O", "O", "O", "O", "O", "O", "O", "O", "O", "O", "O", "O", "O", "O", "O", "O", "O", "O", "O", "O", "O", "Sc", "Sc", "Sc", "Sc", "Sc", "Sc", "Sc", "Sc", "Sc", "Sc", "Sc", "Sc", "Sc", "Bi", "Bi", "Bi", "Bi", "Bi", "Bi", "Bi", "Bi", "Bi", "Bi", "Bi", "Bi", "Bi"], "cell": [[5.697, 0.0, 0.0], [0.0, 5.697, 0.0], [0.000198, -2.8e-05, 49.431535]], "positions": [[1.125039, 1.733868, 49.431169], [1.124913, 1.733886, 8.468145], [1.124985, 1.733876, 16.936656], [4.001814, 1.162815, 8.468536], [4.001886, 1.162805, 16.937047], [1.695456, 4.534148, 49.43151], [1.69533, 4.534165, 8.468486], [1.695402, 4.534155, 16.936997], [4.572231, 3.963094, 8.468878], [4.572303, 3.963084, 16.937389], [0.000232, 0.000313, 2.127531], [0.000304, 0.000303, 10.596042], [0.000376, 0.000293, 19.064553], [2.848224, 2.848337, 2.117465], [2.848296, 2.848327, 10.585976], [2.848368, 2.848317, 19.054487], [1.669082, 1.180359, 4.234519], [1.669154, 1.180349, 12.70303], [1.669226, 1.180339, 21.171541], [4.555676, 1.708059, 4.234242], [4.555748, 1.708049, 12.702753], [4.55582, 1.708039, 21.171264], [1.141395, 3.988931, 4.234269], [1.141467, 3.988921, 12.70278], [1.141539, 3.988911, 21.171291], [4.027989, 4.516631, 4.233992], [4.028061, 4.516621, 12.702503], [4.028133, 4.516611, 21.171014], [5.69684, 5.696677, 6.34098], [5.696912, 5.696667, 14.809491], [2.848847, 2.848653, 6.351046], [2.848919, 2.848643, 14.819557], [2.848991, 2.848633, 23.288068], [0.0, 0.0, -0.0], [7.2e-05, 5.69699, 8.468511], [0.000144, 5.69698, 16.937022], [2.848572, 2.84849, 8.468511], [2.848644, 2.84848, 16.937022], [3.6e-05, 5.696995, 4.234256], [0.000108, 5.696985, 12.702767], [0.00018, 5.696975, 21.171278], [2.848536, 2.848495, 4.234256], [2.848608, 2.848485, 12.702767], [2.84868, 2.848475, 21.171278], [2.848532, 5.696978, 2.124087], [2.848604, 5.696968, 10.592598], [2.848676, 5.696958, 19.061109], [0.000171, 2.848396, 2.124324], [0.000243, 2.848386, 10.592835], [0.000315, 2.848376, 19.061346], [2.84854, 1.2e-05, 6.344424], [2.848612, 2e-06, 14.812935], [5.696901, 2.848594, 6.344187], [5.696973, 2.848584, 14.812698], [5.697045, 2.848574, 23.281209], [1.069183, 1.756772, 24.851104], [1.069183, 1.756772, 32.895144], [1.069183, 1.756772, 40.939184], [3.917683, 1.091672, 25.747726], [3.917683, 1.091672, 33.791766], [3.917683, 1.091672, 41.835806], [3.917485, 1.0917, 0.448311], [1.779713, 4.605272, 24.851104], [1.779713, 4.605272, 32.895144], [1.779713, 4.605272, 40.939184], [4.628213, 3.940172, 25.747726], [4.628213, 3.940172, 33.791766], [4.628213, 3.940172, 41.835806], [4.628015, 3.9402, 0.448311], [0.654378, 0.1768, 27.310425], [0.654378, 0.1768, 35.354465], [0.654378, 0.1768, 43.398505], [2.194518, 3.0253, 27.310425], [2.194518, 3.0253, 35.354465], [2.194518, 3.025299, 43.398505], [1.069183, 1.756772, 29.769746], [1.069183, 1.756772, 37.813786], [1.069183, 1.756772, 45.857826], [3.917683, 1.091672, 28.873124], [3.917683, 1.091672, 36.917164], [3.917683, 1.091672, 44.961204], [1.779713, 4.605272, 29.769746], [1.779713, 4.605272, 37.813786], [1.779713, 4.605272, 45.857826], [4.628213, 3.940172, 28.873124], [4.628213, 3.940172, 36.917164], [4.628213, 3.940172, 44.961204], [5.043018, 5.520146, 23.288405], [5.043018, 5.520146, 31.332445], [5.043018, 5.520146, 39.376485], [5.043018, 5.520146, 47.420525], [3.502878, 2.671646, 31.332445], [3.502878, 2.671646, 39.376485], [3.502878, 2.671646, 47.420525], [0.000198, 5.696972, 25.299415], [0.000198, 5.696972, 33.343455], [0.000198, 5.696972, 41.387495], [2.848698, 2.848472, 25.299415], [2.848698, 2.848472, 33.343455], [2.848698, 2.848472, 41.387495], [2.8485, 2.8485, 0.0], [0.000198, 5.696973, 29.321435], [0.000198, 5.696972, 37.365475], [0.000198, 5.696972, 45.409515], [2.848698, 2.848472, 29.321435], [2.848698, 2.848472, 37.365475], [2.848698, 2.848472, 45.409515], [2.892045, 5.496153, 27.310425], [2.892045, 5.496153, 35.354465], [2.892045, 5.496153, 43.398505], [5.653851, 2.647652, 27.310425], [5.653851, 2.647652, 35.354465], [5.653851, 2.647652, 43.398505], [2.805351, 0.200793, 23.288405], [2.805351, 0.200793, 31.332445], [2.805351, 0.200793, 39.376485], [2.805351, 0.200793, 47.420525], [0.043545, 3.049292, 31.332445], [0.043545, 3.049292, 39.376485], [0.043545, 3.049292, 47.420525]]}, "structure_after_relaxing_A": {"symbols": ["O", "O", "O", "O", "O", "O", "O", "O", "O", "O", "O", "O", "O", "O", "O", "O", "O", "O", "O", "O", "O", "O", "O", "O", "O", "O", "O", "O", "O", "O", "O", "O", "O", "Zr", "Zr", "Zr", "Hf", "Hf", "Hf", "Hf", "Hf", "Hf", "Hf", "Hf", "Ba", "Ba", "Ba", "Sr", "Sr", "Sr", "Ba", "Ba", "Sr", "Sr", "Sr", "O", "O", "O", "O", "O", "O", "O", "O", "O", "O", "O", "O", "O", "O", "O", "O", "O", "O", "O", "O", "O", "O", "O", "O", "O", "O", "O", "O", "O", "O", "O", "O", "O", "O", "O", "O", "O", "O", "O", "Sc", "Sc", "Sc", "Sc", "Sc", "Sc", "Sc", "Sc", "Sc", "Sc", "Sc", "Sc", "Sc", "Bi", "Bi", "Bi", "Bi", "Bi", "Bi", "Bi", "Bi", "Bi", "Bi", "Bi", "Bi", "Bi"], "cell": [[5.697, 0.0, 0.0], [0.0, 5.697, 0.0], [0.000198, -2.8e-05, 49.431535]], "positions": [[1.129122, 1.745522, 49.095159], [1.124913, 1.733886, 8.468145], [1.108755, 1.743263, 16.895755], [4.001814, 1.162815, 8.468536], [4.003583, 1.176974, 16.976714], [1.763818, 4.623479, 49.063001], [1.69533, 4.534165, 8.468486], [1.695303, 4.545464, 16.910761], [4.572231, 3.963094, 8.468878], [4.550882, 3.978177, 16.961958], [0.144531, 0.069821, 2.121727], [0.000304, 0.000303, 10.596042], [0.081433, -0.046576, 19.066313], [2.624736, 2.86628, 2.131806], [2.848296, 2.848327, 10.585976], [2.700969, 2.841492, 19.05367], [1.659534, 1.17135, 4.296065], [1.669154, 1.180349, 12.70303], [1.652198, 1.186302, 21.385844], [4.518176, 1.671872, 4.184115], [4.555748, 1.708049, 12.702753], [4.553444, 1.698116, 20.929199], [1.127523, 3.985511, 4.325151], [1.141467, 3.988921, 12.70278], [1.157199, 4.004351, 21.246114], [4.050707, 4.482163, 4.165952], [4.028061, 4.516621, 12.702503], [4.028305, 4.502748, 21.113616], [5.660572, 5.718943, 6.342678], [5.696912, 5.696667, 14.809491], [2.890989, 2.850193, 6.353486], [2.848919, 2.848643, 14.819557], [3.189816, 2.607374, 23.240439], [-0.036929, 0.022867, 0.030705], [7.2e-05, 5.69699, 8.468511], [0.004013, 5.703425, 16.939954], [2.848572, 2.84849, 8.468511], [2.833389, 2.853148, 16.937044], [0.005245, 5.689233, 4.251048], [0.000108, 5.696985, 12.702767], [-0.009136, 5.70972, 21.166597], [2.825199, 2.839854, 4.220739], [2.848608, 2.848485, 12.702767], [2.864718, 2.862472, 21.157383], [2.850576, 5.674556, 2.12679], [2.848604, 5.696968, 10.592598], [2.849624, 5.714906, 19.090081], [0.027688, 2.807686, 2.204643], [0.000243, 2.848386, 10.592835], [0.022679, 2.892104, 19.028925], [2.852655, -0.014538, 6.344211], [2.848612, 2e-06, 14.812935], [5.673359, 2.825814, 6.357891], [5.696973, 2.848584, 14.812698], [5.704301, 2.91522, 23.213149], [1.118179, 1.733383, 25.034472], [1.069183, 1.756772, 32.895144], [1.077022, 1.755352, 40.929583], [3.879135, 1.005884, 25.500578], [3.917683, 1.091672, 33.791766], [3.930582, 1.103427, 41.8458], [3.971726, 1.126704, 0.150561], [1.817148, 4.612665, 24.916418], [1.779713, 4.605272, 32.895144], [1.77725, 4.602515, 40.927321], [4.660244, 3.895471, 25.666674], [4.628213, 3.940172, 33.791766], [4.631457, 3.94603, 41.837457], [4.67738, 3.926217, 0.269681], [0.652075, 0.115303, 27.331928], [0.654378, 0.1768, 35.354465], [0.669971, 0.182597, 43.388564], [2.214077, 3.082827, 27.329672], [2.194518, 3.0253, 35.354465], [2.189033, 3.030402, 43.390164], [1.098124, 1.741367, 29.784304], [1.069183, 1.756772, 37.813786], [1.105875, 1.740788, 45.899159], [3.926891, 1.08876, 28.854954], [3.917683, 1.091672, 36.917164], [3.92318, 1.093443, 44.985092], [1.809585, 4.609444, 29.746944], [1.779713, 4.605272, 37.813786], [1.788112, 4.618484, 45.844093], [4.630484, 3.940299, 28.832872], [4.628213, 3.940172, 36.917164], [4.638696, 3.948964, 44.954075], [5.273053, 5.699887, 23.250567], [5.047757, 5.514779, 31.329131], [5.043018, 5.520146, 39.376485], [5.098282, 5.504673, 47.394153], [3.5202, 2.675297, 31.33546], [3.502878, 2.671646, 39.376485], [3.48705, 2.688555, 47.386134], [0.100847, 5.674441, 25.297476], [0.000198, 5.696972, 33.343455], [0.008477, 5.702548, 41.384173], [2.803221, 2.857925, 25.295413], [2.848698, 2.848472, 33.343455], [2.846239, 2.852381, 41.386307], [2.914461, 2.897457, 0.035424], [-0.010603, 5.699328, 29.319968], [0.000198, 5.696972, 37.365475], [0.044285, 5.699566, 45.386596], [2.882958, 2.832199, 29.336602], [2.848698, 2.848472, 37.365475], [2.830224, 2.872383, 45.400519], [2.86353, 5.434736, 27.311677], [2.892045, 5.496153, 35.354465], [2.910944, 5.507244, 43.415576], [5.692529, 2.663367, 27.239699], [5.653851, 2.647652, 35.354465], [5.642086, 2.661499, 43.393618], [3.016729, 0.293083, 23.471324], [2.802611, 0.193045, 31.324931], [2.805351, 0.200793, 39.376485], [2.842444, 0.283568, 47.415456], [0.062943, 3.041011, 31.329659], [0.043545, 3.049292, 39.376485], [0.010351, 3.066576, 47.470904]]}}, "run_times": ["r²SCAN relaxation of a strained layer in the DFT code, 4 runs (20 atoms): 30 to 115 s each on 16 vCPUs (AMD EPYC, Intel Xeon).", "r²SCAN bands and permittivity of a strained layer in the DFT code, 2 runs (20 atoms): 56 to 225 s each on 16 vCPUs (AMD EPYC, Intel Xeon).", "r²SCAN, HSE06, dielectric-dependent hybrid and spin–orbit levels of a strained layer in the DFT code, 2 runs (20 atoms): 326 to 421 s each on 16 vCPUs (Intel Xeon).", "r²SCAN relaxation of the superlattice (120 atoms): 776 s on 16 vCPUs (Intel Xeon)."]}